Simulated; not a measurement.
{"formula": "CsBi2", "space_group": "Fd-3m", "property": "sound speeds, the Debye temperature, and rough estimates of the thermal conductivity", "method": {"name": "Christoffel's equation for sound, starting from the crystal as relaxed in revPBE+D3", "program": "dft", "run_in": "revPBE+D3", "by_quantity": ["Debye temperature, longitudinal speed of sound, transverse speed of sound: revPBE+D3, from the elastic constants"], "in_general": "The elastic constants, from strained cells in the ground state's own method, give the speeds and the Debye temperature. Cahill's model gives the conductivity of a glass, and Slack's formula a rough one for the crystal, with no scattering calculated and the anharmonicity guessed from Poisson's ratio. In our test on 51 measured crystals, with r²SCAN's elastic constants, Slack's was typically off by a factor of 2.6, either way. The ground state's own program gives the stresses. Our own scripts fit the elastic constants to them, and apply the published formulas."}, "values": {"longitudinal_sound_speed_of_a_polycrystal_in_km/s": 2.38, "shear_sound_speed_of_a_polycrystal_in_km/s": 1.24, "Debye_mean_of_the_sound_speeds_in_km/s": 1.38, "highest_sound_speed_in_any_direction_in_km/s": 2.45, "lowest_sound_speed_in_any_direction_in_km/s": 1.17, "acoustic_impedance_of_a_polycrystal_in_MRayl": 19.3, "Debye_temperature_from_the_elastic_constants_in_K": 123, "least_lattice_thermal_conductivity_at_300_K_by_Cahill's_model_in_W/(m_K)": 0.24, "lattice_thermal_conductivity_at_300_K_by_Slack's_formula_in_W/(m_K)": null}, "structure": {"origin_choice": 2, "cell": {"a": 9.659}, "sites": [["Cs", "8a", 0.125, 0.125, 0.125], ["Bi", "16d", 0.5, 0.5, 0.5]], "relaxed_in": "revPBE+D3", "starting_structure": "a calculated one from the Materials Project"}, "notes_on_the_results": {"notes": ["Sound, from the elastic constants by the DFT code's revPBE+D3: in a polycrystal 2.38 km/s lengthwise and 1.24 in shear, from a bulk modulus of 29.5 GPa, a shear modulus of 12.4 GPa and a density of 8.12 g/cm³. Its acoustic impedance is 19.3 MRayl.", "The three waves' speeds in km/s are 2.45, 1.17 and 1.17 along a. Over all directions they range from 1.17 to 2.45.", "Debye temperature: 123 K, from a mean speed of 1.38 km/s, which is over the single crystal's directions and weights the slowest waves most.", "Cahill's model gives 0.24 W/(m K) at 300 K for the conductivity that its lattice would have as a glass, which is roughly the least that it could have.", "In revPBE+D3 it is a metal, whose electrons carry and scatter heat, so Slack's estimate is left out."]}, "run_times": {"this_calculation": ["revPBE+D3 relaxation in a fixed cell for the elastic constants, 2 runs (6 atoms, 10×10×10 k-mesh, 3 steps): 18 to 20 s each on 16 vCPUs (AMD EPYC)."]}}